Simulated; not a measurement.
{"formula": "La3MgRh", "space_group": "C2/m", "property": "optical response and colour of a metal", "method": {"name": "r²SCAN", "program": "dft", "known_error": "In our tests on 21 metals, its reflectance near 633 nm missed the measured one by 4 percentage points in the median, but by 19 to 28 in copper, TiN and AuAl₂, and in an earlier test by 38 in VN."}, "notes": ["The spectrum is that of independent particles, without local fields or spin–orbit coupling. The free electrons' damping isn't calculated, but taken as 0.1 eV. The transitions between bands are smeared by 0.1 eV, and their lifetimes, which would smooth peaks and dips, are left out.", "A reflectance is a flat surface's at normal incidence, and the colour is that of its mirror reflection in daylight. They and ε are means over polarisations. The film is free-standing and has that mean ε, and the sunlight is AM1.5G. The sphere is far smaller than the wavelength, and a value for a range is a mean over photon energy.", "r²SCAN misplaces the f levels of La, so the transitions from or to them are unreliable.", "The lowest plasmon is taken as the first energy at which ε₁ rises through zero with an ε₂ under 2, or under 5 if that zero is sharp. The strongest peak of energy loss can lie far higher. Over 8 eV ε₁ often grazes zero, so the plasmon can be many eV wide, and another zero could have counted. Its energy hasn't been tested against measurement."], "structure": {"cell": {"a": 10.655, "b": 7.122, "c": 9.422, "beta": 122.74}, "sites": [["La", "4i", 0.0833, 0, 0.7561], ["La", "4i", 0.3079, 0, 0.2058], ["La", "4i", 0.2974, 0, 0.5841], ["Mg", "4g", 0, 0.2938, 0], ["Rh", "4h", 0, 0.2831, 0.5]], "relaxed_in": "r²SCAN", "starting_structure": "a calculated one from the Alexandria database"}, "values": {"unscreened_plasma_energy_of_free_electrons_eV": 2.79, "least_unscreened_plasma_energy_over_polarisations_eV": 2.42, "polarisation_of_plasmon_and_onset": "in the direction in which the crystal conducts best", "lowest_plasmon_eV": 10.77, "interband_onset_eV": null, "reflectance_percent": {"450 nm": 52, "550 nm": 56, "633 nm": 61, "650 nm": 62}, "permittivity_at_633_nm": {"ε1": -7.2, "ε2": 18}, "interband_ε2": {"0.5 eV": 63, "0.75 eV": 49, "1 eV": 41, "1.25 eV": 35, "1.5 eV": 29, "2 eV": 17, "3 eV": 11, "5 eV": 5.6}, "plasmonic_quality_−ε1/ε2_at_633_nm": 0.4, "colour_CIELAB": {"L*": 80, "a*": 1, "b*": 5, "C*": 5}, "sunlight_absorbed_by_an_opaque_piece_percent": 39, "daylight_through_a_10_nm_film_percent": 28, "width_of_hyperbolic_range_eV": 0.0, "absorption_of_a_small_sphere_in_water_um2_per_um3": {"400 to 700 nm": 19, "700 to 1350 nm": 4.6}, "mean_interband_ε2_from_800_to_2500_nm": 42}, "ground_state": {"method": "r²SCAN", "program": "dft", "energy_above_hull_meV_per_atom": 57, "magnetic_order": "none"}, "notes_on_the_results": {"notes": ["The free electrons' plasma energy is 2.79 eV (3.3 along b, 2.6 at 4° from c and 2.4 nearly perpendicular to the bc plane). The plasmon is given for light polarised in the direction in which the crystal conducts best. With the transitions between bands, the lowest plasmon lies at 10.77 eV, where that polarisation's ε₁ rises through zero and ε₂, with the free electrons' part, is 0.53.", "For light polarised in the direction in which the crystal conducts best, the ε₂ of the transitions between bands is already over 1 at 0.3 eV, the lowest energy that is looked at, so no onset is given. A clear window, in which it stays under 1 just above the plasmon, is looked for only where the plasmon lies under 5 eV.", "At 633 nm, depending on the polarisation, the reflectance runs from 57 to 63%, a contrast of 6 points.", "The absorption of a small sphere of it in water has no strong, clear peak between 0.5 and 5 eV, but rises to 93 μm² per μm³ by 5 eV. The sphere's plasmon needs ε₁ near −3.5 and a small ε₂.", "From 0.40 eV to 1.28 eV, ε₁ is negative for one polarisation and positive for another. But to count as hyperbolic it has to be larger in size than ε₂ in both, and no such range is 0.05 eV wide. Within that stretch it comes nearest at 1.06 eV, where ε is −9.7 + 39i along b and 9.7 + 38i at 4° from a."]}, "run_times": {"this_property": ["r²SCAN single point with independent-particle optics (10 atoms, 192 k-points, 48-point k-mesh for the optics, 226 bands, k·p interpolation between the k-points): 3.2 min on 4 vCPUs (AMD EPYC)."]}}